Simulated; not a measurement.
{"material": "TiN(001) on YSi(111) (CrB structure)", "family": "metal films on silicides and a germanide", "design": {"metal": "TiN(001)", "substrate": "YSi(111)"}, "interface": "TiN(001) on YSi(111) (CrB structure)", "metal_structure": "rock salt", "model": "A clean film on a clean face, at 0 K. It is strained to a common cell with at least six of its atoms to a layer, and never to a smaller one or a multiple of that, even where the two lattices match, so it usually meets the face at many different sites. The work of adhesion is the work to part them, or twice the metal's surface energy if that is less. The contact angle follows from it by the Young–Dupré equation.", "method": "r²SCAN+rVV10 with PAW at 450 eV, in the DFT code. The learned potential PET-MAD searched for the face's reconstruction and the film's placing, and DFT relaxed the lowest that it found, with the ceramic's lower half held and the film's outer layers rigid. There is no dipole correction. Each material's crystal and surface energy, and an insulator's band edges, were calculated once beforehand, and aren't among this design's timed runs.", "check_against_measurements": {"summary": "No measurement of wetting was found for these crystals, so the values are unchecked. On insulating oxides and halides, the same method's changes were 0.73 J/m² off, against 0.84 for predicting none.", "properties": {}}, "warnings": ["The film is perfectly ordered, and none of its elements is let gather at a face. Its contact angle is only formal."], "work_of_adhesion_J_per_m2": 1.31, "work_to_part_J_per_m2": 1.31, "work_to_part_before_sides_relax_J_per_m2": 1.76, "work_to_part_by_PET_MAD_J_per_m2": 0.75, "given_back_as_sides_relax_J_per_m2": {"film": 0.2, "ceramic": 0.25}, "contact_angle_degrees": 106, "metal_surface_energy_J_per_m2": 1.78, "ceramic_surface_energy_mean_of_both_faces_J_per_m2": 1.32, "first_layer_above_highest_ceramic_atom_angstrom": 1.83, "first_layer_to_nearest_ceramic_atom": {"N–Si": {"least_angstrom": 1.89, "mean_angstrom": 3.2, "film_atoms": 14, "film_atoms_near_the_least": 1, "near_means_within_angstrom": 0.35}, "N–Y": {"least_angstrom": 2.44, "mean_angstrom": 3.2, "film_atoms": 14, "film_atoms_near_the_least": 4, "near_means_within_angstrom": 0.35}, "Ti–Si": {"least_angstrom": 2.7, "mean_angstrom": 3.12, "film_atoms": 14, "film_atoms_near_the_least": 7, "near_means_within_angstrom": 0.35}, "Ti–Y": {"least_angstrom": 2.95, "mean_angstrom": 3.29, "film_atoms": 14, "film_atoms_near_the_least": 8, "near_means_within_angstrom": 0.35}}, "in_the_top_angstrom_of_a_cell_of_the_bare_face": "2 Si and 2 Y", "area_angstrom2": 125.4, "film_principal_strains": [0.0466, -0.0416], "angle_as_laid_between_film_shortest_in_plane_bond_and_face_shortest_repeat_degrees": 27.2, "k_mesh": [5, 1, 1], "crystals": ["YSi is indexed in Cmcm, with a = 4.275 Å, b = 10.536 Å, c = 3.833 Å, as DFT relaxed it. It started from the Materials Project's entry mp-9972, which PET-MAD relaxed first."], "structure_relaxed_by_PET_MAD": {"cell_angstrom": [[1.607, 5.512, 0.0], [-21.133, 5.512, 0.0], [0.0, 0.0, 26.319]], "elements": ["Si", "Si", "Si", "Si", "Y", "Y", "Y", "Y", "Y", "Y", "Y", "Y", "Si", "Si", "Si", "Si", "Si", "Si", "Si", "Si", "Y", "Y", "Y", "Y", "Y", "Y", "Y", "Y", "Si", "Si", "Si", "Si", "Si", "Si", "Si", "Si", "Y", "Y", "Y", "Y", "Y", "Y", "Y", "Y", "Si", "Si", "Si", "Si", "Ti", "Ti", "Ti", "Ti", "Ti", "Ti", "Ti", "Ti", "Ti", "Ti", "Ti", "Ti", "Ti", "Ti", "N", "N", "N", "N", "N", "N", "N", "N", "N", "N", "N", "N", "N", "N", "Ti", "Ti", "Ti", "Ti", "Ti", "Ti", "Ti", "Ti", "Ti", "Ti", "Ti", "Ti", "Ti", "Ti", "N", "N", "N", "N", "N", "N", "N", "N", "N", "N", "N", "N", "N", "N", "Ti", "Ti", "Ti", "Ti", "Ti", "Ti", "Ti", "Ti", "Ti", "Ti", "Ti", "Ti", "Ti", "Ti", "N", "N", "N", "N", "N", "N", "N", "N", "N", "N", "N", "N", "N", "N", "Ti", "Ti", "Ti", "Ti", "Ti", "Ti", "Ti", "Ti", "Ti", "Ti", "Ti", "Ti", "Ti", "Ti", "N", "N", "N", "N", "N", "N", "N", "N", "N", "N", "N", "N", "N", "N"], "positions_angstrom": [[-15.274, 5.242, 5.5], [-9.588, 5.242, 5.5], [-3.903, 5.242, 5.5], [-19.351, 10.754, 5.5], [-9.452, 8.164, 5.73], [-5.375, 2.652, 5.73], [0.31, 2.652, 5.73], [-15.138, 8.164, 5.73], [-12.422, 5.959, 6.313], [-6.736, 5.959, 6.313], [-1.051, 5.959, 6.313], [-18.107, 5.959, 6.313], [-12.334, 8.922, 6.362], [-8.256, 3.41, 6.362], [-2.571, 3.41, 6.362], [-18.019, 8.922, 6.362], [-13.776, 7.999, 8.264], [-8.091, 7.999, 8.264], [-4.013, 2.487, 8.264], [-19.461, 7.999, 8.264], [-15.213, 5.427, 8.443], [-9.528, 5.427, 8.443], [-3.843, 5.427, 8.443], [-19.291, 10.94, 8.443], [-12.454, 3.302, 8.971], [-6.791, 3.319, 9.082], [-1.118, 3.252, 9.025], [-16.531, 8.783, 8.992], [-12.317, 6.251, 9.173], [-6.645, 6.262, 9.247], [-2.588, 0.694, 9.246], [-18.001, 6.213, 9.199], [-13.713, 5.345, 11.077], [-8.179, 5.41, 10.934], [-2.372, 5.239, 11.04], [-19.427, 5.272, 11.018], [-13.605, 8.267, 11.083], [-9.509, 2.844, 11.321], [-3.909, 2.521, 11.606], [-19.26, 8.226, 11.146], [-10.889, 6.269, 11.688], [-5.532, 5.622, 11.94], [-1.046, 0.616, 11.868], [-16.491, 5.86, 11.826], [-12.256, 3.561, 11.796], [-6.717, 2.867, 12.643], [-1.023, 3.464, 11.863], [-16.426, 8.957, 11.85], [-28.3, 12.887, 14.527], [-25.166, 12.114, 14.546], [-22.311, 11.259, 14.563], [-19.171, 10.49, 14.63], [-16.203, 9.733, 14.47], [-13.186, 8.961, 14.56], [-31.34, 13.677, 14.451], [-27.559, 15.673, 14.452], [-24.421, 14.872, 14.535], [-21.408, 14.017, 14.415], [-18.445, 13.269, 14.607], [-15.462, 12.549, 14.62], [-12.373, 11.712, 14.541], [-30.536, 16.38, 14.647], [-26.348, 13.881, 14.539], [-23.331, 13.086, 14.34], [-20.321, 12.223, 14.366], [-17.317, 11.508, 14.504], [-14.325, 10.762, 14.343], [-11.308, 9.938, 14.558], [-29.403, 14.644, 14.421], [-27.144, 11.129, 14.37], [-24.147, 10.319, 14.482], [-21.102, 9.53, 14.554], [-18.176, 8.747, 14.505], [-15.08, 7.954, 14.492], [-12.094, 7.145, 14.402], [-30.247, 11.9, 14.405], [-29.39, 14.635, 16.584], [-26.378, 13.881, 16.584], [-23.344, 13.094, 16.57], [-20.37, 12.285, 16.569], [-17.304, 11.49, 16.62], [-14.32, 10.722, 16.554], [-11.296, 9.915, 16.624], [-30.204, 11.902, 16.574], [-27.179, 11.111, 16.54], [-24.155, 10.312, 16.605], [-21.17, 9.526, 16.616], [-18.118, 8.75, 16.632], [-15.106, 7.971, 16.596], [-12.09, 7.175, 16.59], [-28.28, 12.878, 16.554], [-25.262, 12.101, 16.58], [-22.258, 11.306, 16.577], [-19.233, 10.517, 16.606], [-16.206, 9.729, 16.576], [-13.202, 8.947, 16.562], [-31.312, 13.661, 16.562], [-27.486, 15.641, 16.535], [-24.462, 14.854, 16.581], [-21.446, 14.052, 16.557], [-18.439, 13.264, 16.59], [-15.407, 12.49, 16.598], [-12.396, 11.702, 16.569], [-30.506, 16.417, 16.604], [-28.291, 12.88, 18.706], [-25.272, 12.093, 18.706], [-22.253, 11.305, 18.706], [-19.234, 10.518, 18.706], [-16.215, 9.73, 18.706], [-13.196, 8.943, 18.706], [-31.31, 13.668, 18.706], [-27.487, 15.636, 18.706], [-24.468, 14.849, 18.706], [-21.449, 14.061, 18.706], [-18.43, 13.274, 18.706], [-15.411, 12.486, 18.706], [-12.392, 11.699, 18.706], [-30.506, 16.424, 18.706], [-26.38, 13.864, 18.706], [-23.36, 13.077, 18.706], [-20.342, 12.29, 18.706], [-17.322, 11.502, 18.706], [-14.303, 10.715, 18.706], [-11.284, 9.927, 18.706], [-29.398, 14.652, 18.706], [-27.183, 11.108, 18.706], [-24.164, 10.321, 18.706], [-21.145, 9.533, 18.706], [-18.126, 8.746, 18.706], [-15.107, 7.958, 18.706], [-12.088, 7.171, 18.706], [-30.202, 11.896, 18.706], [-29.398, 14.652, 20.819], [-26.38, 13.864, 20.819], [-23.36, 13.077, 20.819], [-20.341, 12.29, 20.819], [-17.322, 11.502, 20.819], [-14.303, 10.715, 20.819], [-11.284, 9.927, 20.819], [-30.202, 11.896, 20.819], [-27.183, 11.108, 20.819], [-24.164, 10.321, 20.819], [-21.145, 9.533, 20.819], [-18.126, 8.746, 20.819], [-15.107, 7.958, 20.819], [-12.088, 7.171, 20.819], [-28.291, 12.88, 20.819], [-25.272, 12.093, 20.819], [-22.253, 11.305, 20.819], [-19.234, 10.518, 20.819], [-16.215, 9.73, 20.819], [-13.196, 8.943, 20.819], [-31.31, 13.668, 20.819], [-27.487, 15.636, 20.819], [-24.468, 14.849, 20.819], [-21.449, 14.061, 20.819], [-18.43, 13.274, 20.819], [-15.411, 12.486, 20.819], [-12.392, 11.699, 20.819], [-30.506, 16.424, 20.819]]}, "structure_relaxed_by_DFT": {"cell_angstrom": [[1.607, 5.512, 0.0], [-21.133, 5.512, 0.0], [0.0, 0.0, 26.319]], "elements": ["Si", "Si", "Si", "Si", "Y", "Y", "Y", "Y", "Y", "Y", "Y", "Y", "Si", "Si", "Si", "Si", "Si", "Si", "Si", "Si", "Y", "Y", "Y", "Y", "Y", "Y", "Y", "Y", "Si", "Si", "Si", "Si", "Si", "Si", "Si", "Si", "Y", "Y", "Y", "Y", "Y", "Y", "Y", "Y", "Si", "Si", "Si", "Si", "Ti", "Ti", "Ti", "Ti", "Ti", "Ti", "Ti", "Ti", "Ti", "Ti", "Ti", "Ti", "Ti", "Ti", "N", "N", "N", "N", "N", "N", "N", "N", "N", "N", "N", "N", "N", "N", "Ti", "Ti", "Ti", "Ti", "Ti", "Ti", "Ti", "Ti", "Ti", "Ti", "Ti", "Ti", "Ti", "Ti", "N", "N", "N", "N", "N", "N", "N", "N", "N", "N", "N", "N", "N", "N", "Ti", "Ti", "Ti", "Ti", "Ti", "Ti", "Ti", "Ti", "Ti", "Ti", "Ti", "Ti", "Ti", "Ti", "N", "N", "N", "N", "N", "N", "N", "N", "N", "N", "N", "N", "N", "N", "Ti", "Ti", "Ti", "Ti", "Ti", "Ti", "Ti", "Ti", "Ti", "Ti", "Ti", "Ti", "Ti", "Ti", "N", "N", "N", "N", "N", "N", "N", "N", "N", "N", "N", "N", "N", "N"], "positions_angstrom": [[-15.274, 5.242, 5.5], [-9.588, 5.242, 5.5], [-3.903, 5.242, 5.5], [-19.351, 10.754, 5.5], [-9.452, 8.164, 5.73], [-5.375, 2.652, 5.73], [0.31, 2.652, 5.73], [-15.138, 8.164, 5.73], [-12.422, 5.959, 6.313], [-6.736, 5.959, 6.313], [-1.051, 5.959, 6.313], [-18.107, 5.959, 6.313], [-12.334, 8.922, 6.362], [-8.256, 3.41, 6.362], [-2.571, 3.41, 6.362], [-18.019, 8.922, 6.362], [-13.776, 7.999, 8.264], [-8.091, 7.999, 8.264], [-4.013, 2.487, 8.264], [-19.461, 7.999, 8.264], [-15.213, 5.427, 8.443], [-9.528, 5.427, 8.443], [-3.843, 5.427, 8.443], [-19.291, 10.94, 8.443], [-12.465, 3.311, 8.98], [-6.794, 3.309, 9.073], [-1.112, 3.257, 9.015], [-16.542, 8.762, 8.99], [-12.319, 6.257, 9.181], [-6.661, 6.243, 9.238], [-2.608, 0.689, 9.252], [-17.987, 6.18, 9.194], [-13.734, 5.349, 11.132], [-8.224, 5.468, 11.009], [-2.398, 5.234, 11.09], [-19.424, 5.241, 11.091], [-13.633, 8.264, 11.096], [-9.483, 2.908, 11.345], [-3.873, 2.524, 11.536], [-19.246, 8.201, 11.187], [-10.943, 6.384, 11.743], [-5.547, 5.626, 11.89], [-1.019, 0.637, 11.823], [-16.504, 5.795, 11.798], [-12.197, 3.684, 11.834], [-6.649, 2.864, 12.557], [-0.968, 3.498, 11.874], [-16.438, 8.847, 11.872], [-28.3, 12.854, 14.397], [-25.137, 12.091, 14.429], [-22.298, 11.246, 14.424], [-19.134, 10.482, 14.469], [-16.182, 9.742, 14.402], [-13.143, 8.967, 14.408], [-31.295, 13.67, 14.395], [-27.535, 15.668, 14.318], [-24.375, 14.872, 14.448], [-21.427, 14.02, 14.359], [-18.449, 13.264, 14.459], [-15.437, 12.575, 14.455], [-12.355, 11.716, 14.39], [-30.495, 16.344, 14.497], [-26.325, 13.865, 14.439], [-23.325, 13.082, 14.263], [-20.322, 12.225, 14.275], [-17.301, 11.504, 14.412], [-14.308, 10.766, 14.256], [-11.299, 9.932, 14.477], [-29.37, 14.612, 14.33], [-27.123, 11.112, 14.289], [-24.128, 10.311, 14.411], [-21.099, 9.513, 14.482], [-18.157, 8.75, 14.42], [-15.044, 7.97, 14.417], [-12.045, 7.124, 14.266], [-30.222, 11.878, 14.322], [-29.353, 14.627, 16.476], [-26.363, 13.868, 16.466], [-23.32, 13.075, 16.472], [-20.337, 12.271, 16.456], [-17.283, 11.502, 16.511], [-14.285, 10.729, 16.43], [-11.28, 9.91, 16.515], [-30.18, 11.894, 16.483], [-27.167, 11.109, 16.424], [-24.134, 10.299, 16.512], [-21.142, 9.516, 16.497], [-18.105, 8.749, 16.514], [-15.068, 7.968, 16.479], [-12.072, 7.162, 16.46], [-28.267, 12.869, 16.45], [-25.242, 12.09, 16.476], [-22.233, 11.296, 16.464], [-19.214, 10.514, 16.482], [-16.185, 9.736, 16.479], [-13.18, 8.945, 16.444], [-31.291, 13.653, 16.473], [-27.469, 15.633, 16.427], [-24.438, 14.847, 16.479], [-21.427, 14.04, 16.473], [-18.416, 13.262, 16.476], [-15.383, 12.492, 16.485], [-12.374, 11.702, 16.447], [-30.485, 16.409, 16.489], [-28.271, 12.876, 18.599], [-25.252, 12.088, 18.599], [-22.233, 11.301, 18.599], [-19.214, 10.514, 18.599], [-16.195, 9.726, 18.599], [-13.176, 8.939, 18.599], [-31.29, 13.663, 18.599], [-27.467, 15.632, 18.599], [-24.448, 14.845, 18.599], [-21.429, 14.057, 18.599], [-18.41, 13.27, 18.599], [-15.391, 12.482, 18.599], [-12.372, 11.695, 18.599], [-30.486, 16.42, 18.599], [-26.359, 13.86, 18.599], [-23.34, 13.073, 18.599], [-20.321, 12.285, 18.599], [-17.302, 11.498, 18.599], [-14.283, 10.71, 18.599], [-11.264, 9.923, 18.599], [-29.378, 14.648, 18.599], [-27.163, 11.104, 18.599], [-24.144, 10.317, 18.599], [-21.125, 9.529, 18.599], [-18.106, 8.742, 18.599], [-15.087, 7.954, 18.599], [-12.068, 7.167, 18.599], [-30.182, 11.892, 18.599], [-29.378, 14.648, 20.712], [-26.359, 13.86, 20.712], [-23.34, 13.073, 20.712], [-20.321, 12.285, 20.712], [-17.302, 11.498, 20.712], [-14.283, 10.71, 20.712], [-11.264, 9.923, 20.712], [-30.182, 11.892, 20.712], [-27.163, 11.104, 20.712], [-24.144, 10.317, 20.712], [-21.125, 9.529, 20.712], [-18.106, 8.742, 20.712], [-15.087, 7.954, 20.712], [-12.068, 7.167, 20.712], [-28.271, 12.876, 20.712], [-25.252, 12.088, 20.712], [-22.233, 11.301, 20.712], [-19.214, 10.514, 20.712], [-16.195, 9.726, 20.712], [-13.176, 8.939, 20.712], [-31.29, 13.663, 20.712], [-27.467, 15.632, 20.712], [-24.448, 14.845, 20.712], [-21.429, 14.057, 20.712], [-18.41, 13.27, 20.712], [-15.391, 12.482, 20.712], [-12.372, 11.695, 20.712], [-30.486, 16.42, 20.712]]}, "notes_on_the_results": {"warnings": ["The ceramic's top, from which the height is taken, is at its highest Si, and 0.59 Å above the bare face's. Of the atoms in its outer 1 Å, 1 of 8 Si has risen by 0.59 Å, 3 of 8 Y have risen by 0.15 to 0.37 Å and 2 of 8 Si have sunk by 0.12 to 0.13 Å. The rest have kept their heights within 0.1 Å."]}, "run_times": ["search of a film's placings with PET-MAD (160 atoms): 110 s on 16 vCPUs (AMD EPYC).", "r²SCAN+rVV10 relaxation of a slab, 5 runs (48 to 160 atoms): 51 to 594 s each on 16 vCPUs (AMD EPYC, Intel Xeon)."]}